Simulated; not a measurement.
{"formula": "Ba5Sm8Mn4O21", "space_group": "I4/m", "property": "lattice thermal conductivity", "of": {"temperature_K": 300}, "method": {"name": "the phonons' Boltzmann equation with three-phonon, four-phonon and isotope scattering but none by spins, and wave-like tunnelling between branches, on forces from r²SCAN+U", "program": "Our DFT code, phono3py 4.13 and FourPhonon 1.3, with our own scripts for the force constants", "known_error": "Our test against measurement left out runs that failed such a check."}, "notes": ["The 4f levels of Sm, which scatter phonons and hold heat in a real crystal, are left out.", "An element's sites are numbered in the order in which the structure lists them.", "Wavevectors q are in the reciprocal axes of the conventional cell.", "Our tests of these vibrations against measurement had no crystal with a partly filled 4f shell in the core.", "The remaining notes are on the crystal's structure and ground state.", "Sm is calculated as trivalent, with its 4f electrons held in the core, so their moment and levels are left out. Its PAW file is pslibrary's, regenerated with an added f projector that was set by agreement with VASP.", "Sm's empty 4f level may really lie below the conduction band, and narrow the gap.", "In our tests on oxides of divalent Mn or Ni, the gap in r²SCAN with a U was mostly too narrow, by up to 1.8 eV.", "r²SCAN+U can choose the wrong magnetic order, or give one to a crystal that really has none."], "caution": "Some of these results are doubtful; see the notes after them.", "structure": {"cell": {"a": 14.111, "c": 5.843}, "sites": [["Ba", "2a", 0, 0, 0], ["Ba", "8h", 0.1371, 0.4676, 0], ["Sm", "8h", 0.1687, 0.7529, 0], ["Sm", "8h", 0.3569, 0.5886, 0], ["Mn", "8h", 0.0402, 0.2514, 0], ["O", "2b", 0, 0, 0.5], ["O", "8h", 0.0341, 0.6245, 0], ["O", "16i", 0.047, 0.8213, 0.2487], ["O", "16i", 0.1477, 0.2594, 0.247]], "relaxed_in": "r²SCAN+U (U = 1.7 eV on Mn)", "starting_structure": "a measured one from the Crystallography Open Database"}, "values": {"conductivity_W_per_m_K": null}, "ground_state": {"method": "r²SCAN+U", "program": "our DFT code", "energy_above_hull_meV_per_atom": 0, "magnetic_order_without_4f_moments": "antiferromagnetic"}, "notes_on_the_results": {"notes": ["The conductivity isn't settled, since the mesh of phonons is too coarse for it.", "The solution itself came to 2.26 W/(m K), as a mean over directions. That and the figures below may be far off, and count as no values. The force constants were fitted to the forces in 20 randomly displaced supercells, with Born charges found by perturbation theory in our DFT code with PBEsol+U, on the crystal as relaxed in that, with a U of 3.9 eV on Mn.", "By direction, the solution came to 2.08 W/(m K) in the plane of a and b, and 2.61 along c.", "The forces are those of the antiferromagnetic state that was calculated, at 0 K. Its spins then have less symmetry than the crystal, so the fit averages the force constants over their domains, and misses the harmonic forces by 0.4%. Heat that the spins carry is left out, and so is their scattering of phonons. That scattering would lower the lattice's part, above all where the spins are disordered. In our test at 300 K, MnF₂, MnO and MnTe, and NiO and Fe₂O₃ with a U, came out at 0.7 to 1.4 times their measured conductivities, but Cr₂O₃ at 3.4 times.", "The heat capacity is 2.32 MJ/(m³ K). In displacements as large as classical thermal motion's, the cubic forces are 15% of the harmonic ones. The strongest bonds set that figure, which says little of a loosely held atom. Over all the modes, most of which carry little heat, the phonons' widths are on average 3.4% of their frequencies. Four-phonon collisions make 11% of the scattering of those that carry the heat.", "Half of the heat is carried by phonons below 41 cm⁻¹, and nine tenths below 160, in a spectrum that reaches 597. Half is carried by free paths of over 34 nm, in modes that hold 0.40% of the heat capacity. Half is carried by phonons that are faster than 2.5 km/s, and half by those that live longer than 9.8 ps. These medians follow whichever modes still carry the heat, so more scattering can raise them.", "By frequency, in steps of 50 cm⁻¹ from zero, the shares of the heat are 62, 21, 7, 2, 1, 1 and 3%, with 3% above 350. By branch, counted from the lowest at each wavevector, the first 6 carry 23, 23, 25, 4, 2 and 1%, and the other 108 together 23%.", "These are the 8 modes with the largest shares of the heat on this mesh of 126 wavevectors, each with its number of equivalent wavevectors, its frequency, speed and lifetime, and their joint share: branch 3 at q = (1/3, 0, 0), ×4, 41 cm⁻¹, 5.0 km/s, 25 ps, 15.1%; branch 2 at q = (1/3, 0, 0), ×4, 22 cm⁻¹, 2.7 km/s, 32 ps, 5.7%; branch 1 at q = (1/3, 0, 1/7), ×8, 30 cm⁻¹, 2.5 km/s, 18 ps, 4.7%; branch 1 at q = (1/3, 1/3, 1/7), ×8, 38 cm⁻¹, 2.6 km/s, 17 ps, 4.2%; branch 3 at q = (1/3, 0, 1/7), ×8, 57 cm⁻¹, 3.9 km/s, 6.6 ps, 4.1%; branch 1 at q = (1/3, 0, 0), ×4, 20 cm⁻¹, 2.5 km/s, 27 ps, 4.0%; branch 2 at q = (1/3, 0, 1/7), ×8, 35 cm⁻¹, 2.8 km/s, 12 ps, 4.0%; branch 2 at q = (1/3, 1/3, 0), ×4, 32 cm⁻¹, 2.7 km/s, 26 ps, 3.9%. The modes nearest Γ also stand for the longer waves that the mesh misses, so their shares, and those of the lowest frequencies, depend on the mesh.", "It would be 11% higher without four-phonon scattering, the same with one isotope of each element, and the same by relaxation times, which treat every collision as resisting the flow. Tunnelling between modes gives 24% of it, or 0.54 W/(m K), which is left out of the shares of the heat above. Our own correction for the longest sound waves, which phono3py's mesh samples poorly, gives 17% of the conductivity. In grains of 100 nm, whose walls scatter every phonon, it is 1.73 W/(m K), or 77% as much. That includes 0.54 W/(m K) of tunnelling, which was calculated again with the walls' scattering added to the modes' widths. Of the heat in those grains, tunnelling aside, half is carried below 51 cm⁻¹ and nine tenths below 267, and the lowest three branches carry 60%. With tunnelling, the conductivity within such a grain is 1.49 W/(m K) along a, 1.49 along b and 2.22 along c. Tunnelling isn't calculated again for the mean values without four-phonon scattering and with one isotope of each element, but is held at 0.54 W/(m K).", "By the fitted force constants, the lowest optical mode at Γ is 62 cm⁻¹, with 62% of its kinetic energy on O (50% on O3) and 36% on Ba (25% on Ba1 and 10% on Ba2); and the lowest mode of the waves that double the cell, at q = (1/2, 1/2, 0), is 38 cm⁻¹, moving the atoms mostly along c, with 56% of its kinetic energy on Sm (30% on Sm2 and 25% on Sm1), 18% on Ba (11% on Ba2) and 17% on O (11% on O3). Under 40 cm⁻¹ the fit can be off by tens of cm⁻¹, and can hide a weak instability. A mode can be low because its atoms are heavy, so these shares needn't show which atom is held most loosely.", "A separate calculation of its harmonic spectrum, by frozen waves, found no imaginary mode at its own wavevectors."]}, "run_times": {"this_property": ["Drawing of randomly displaced supercells: 6 s on 4 vCPUs (AMD EPYC).", "Our DFT code, r²SCAN+U single point, 24 runs (spin-polarised): from 40 s (228 atoms, 1 k-point) to 9.9 min (380 atoms, 2 k-points) on 16 vCPUs, summing to 80 min.", "Our DFT code, PBEsol+U single point (76 atoms, 12 k-points, spin-polarised): 1.8 min on 16 vCPUs (Intel Xeon).", "Our DFT code, PBEsol+U single point (76 atoms, 40 k-points, spin-polarised): 3.6 min on 32 vCPUs (Intel Xeon).", "Our DFT code, PBEsol+U relaxation (76 atoms, 12 k-points, spin-polarised, 7 steps): 17 min on 16 vCPUs (Intel Xeon).", "Our DFT code, PBEsol+U single point with band energies (76 atoms, 40 k-points, bands at 53 k-points, spin-polarised): 13 min on 16 vCPUs (Intel Xeon).", "Our DFT code, PBEsol+U single point with band energies (76 atoms, 40 k-points, bands at 38 k-points, spin-polarised): 5.8 min on 32 vCPUs (Intel Xeon).", "Our DFT code, PBEsol+U DFPT permittivity and Born charges with their ground state (76 atoms, 18 k-points, 32-point k-mesh for the field's response in a reduced basis, spin-polarised): 46 min on 32 vCPUs (Intel Xeon).", "phono3py and FourPhonon, phonon Boltzmann transport with three-phonon scattering and randomly sampled four-phonon processes, after a fit of force constants to given forces (38 atoms, 126 three-phonon q-points): 5.9 min on 16 vCPUs (AMD EPYC).", "Together these used 61 vCPU-hours."]}}